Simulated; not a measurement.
{"film": "amorphous In–Ga–Zn oxide (In:Ga:Zn = 1:1:2)", "defect": "an oxygen vacancy", "method": "Plane-wave PAW DFT in VASP 6.6.1, with the potentials In_d, Ga_d_GW, Zn, O and H, at 450 eV, in a periodic amorphous cell of about 72 metal atoms, made self-consistent at the one k-point (¼, ¼, ¼). Each run begins with a rough one in PBEsol, which in a charged cell gives a BRMIX warning, as it starts from neutral atoms. Every run is a single point at a structure that r²SCAN relaxed in our DFT code, in a cell that a learned potential had quenched. A defect's structure is a minimum from a search about one site. It needn't be the lowest there, nor its charge the stable one. The cell has one defect for about 100 O, and a uniform background cancels any charge. Its O are matched to the perfect film's by the least movement, which also names any vacant site, and a distance from the defect is from the nearest of that site and its H. r²SCAN and LAK are meta-GGAs, and HSE06 is a screened hybrid. A shift is a core electron's binding energy, as XPS sees it, less its element's mean in the perfect cell. An initial-state shift has no hole, and is that of the depth of r²SCAN's 1s level, for the metals too. A shift with the hole comes from the cost in total energy of taking an electron from one atom's O 1s, In 3d, Ga 2p or Zn 2p shell and out of the cell, while the valence electrons relax, without spin, and the atoms and the other core electrons are held. That cost less the 1s level's depth is set against its mean over eight O, or two atoms of that metal, drawn at random from the perfect cell, and the difference is added to the initial-state shift. A defect's cell is aligned with the perfect one on the levels of the half of the atoms that lie furthest from the defect. The atoms described are any hydroxyl's O, the nearest metal to any H on metal and, where electrons are trapped, the nearby metal or pair of metals whose spheres gain most s electrons in r²SCAN. Beside an H, those must also match the metals that hold the electrons in our DFT code. If that leaves no O or no metal, the most changed one is added, which is that within 4 Å whose 1s level the defect moves most, up or down. In, Ga and Zn count as bonded to O within 2.65, 2.35 and 2.5 Å, and to H within 2.45, 2.2 and 2.25, and H to O within 1.3.", "film's_making": "The film is modelled by 8 cubic, periodic and stoichiometric cells of 162 atoms, with no surface and no hydrogen of their own. A learned potential cooled each from a melt, at 30 K/ps from 1,900 to 700 K, at no pressure. Most compositions were cooled more slowly, but those like this one then tend to crystallise. r²SCAN relaxed the cells to zero pressure, though a cube keeps a shear stress of about 1 GPa, and aged them: it put a vacancy (neutral, and +2) or a proton at each O, or a hydride beside each metal atom, relaxed, undid that and relaxed again, and kept any form that was over 0.04 eV lower with no O–O or metal–metal bond. A wider search can still find lower ones. A sputtered or ALD film isn't made so, and its structure may differ.", "known_errors": "An initial-state shift can have the wrong sign beside a defect: in our first 450 or so defects, r²SCAN's hole added 0.4 to 1.0 eV at a hydroxyl, and took 0.3 to 1.0 eV from a metal with trapped electrons, 0.2 ± 0.1 from a hydride's metal and 0.1 ± 0.2 from an O beside a vacancy. Beside a charged defect that was alone, with no free carriers, the shifts would be roughly 0.2 eV higher for each positive charge and lower for each negative one, which can be 100% of them, and that isn't added. The few drawn atoms leave the zero of the shifts with a hole unsure by about 0.04 eV, or 8% of a shift of 0.5 eV. In five defects' cells, a cutoff of 600 eV or four k-points moved r²SCAN's shifts by at most 0.01 eV, or 2% of their mean size. Between gases, such shifts were within about 5% of those of PySCF with all electrons, though each metal had only two or three gases. No larger cell was tried, and no second code has repeated a film.", "lab_check": "Against hydroxyls' measured O 1s shifts in eight crystalline hydroxides and oxyhydroxides, r²SCAN's were 14% (0.16 eV) off on average, mostly too small, which passes our bar of 25%. LAK's and HSE06's were 12% off. In amorphous InGaZnO₄, ZnGa₂O₄ and ZnAl₂O₄, seven separations of O 1s from a metal's line, less the same in that metal's own oxide, were 92% (0.23 eV) off in r²SCAN, which misses that bar, though the sources themselves scatter by 0.1 to 0.3 eV. The shifts of metal–metal bonds in GaSe and InSe had the right sign and were 33% too small, but are too few for a test. No shift at a vacancy or a hydride was checked.", "series": "XPS shifts: oxygen vacancies in amorphous In–Ga–Zn oxide (In:Ga:Zn = 1:1:2)", "cell": {"name": "cell 4, site 136", "atoms_with_no_defect": "In18 Ga18 Zn36 O90", "side_Å": 12.73, "film's_density_g/cm³": 5.67}, "charge": "+2", "metals_about_the_vacant_site_in_the_perfect_film": "InGaZn2", "atoms_within_4_Å_of_the_defect_or_described_below,_by_their_numbers_in_this_cell,_xyz_in_Å": "the vacant site: 0.00 0.00 0.00; Zn 59: -1.19 -1.81 1.00; Zn 46: 1.30 -0.65 -1.91; O 118: 0.36 -1.44 1.95; O 105: 0.55 1.16 -2.18; Ga 35: 0.83 0.22 2.49; O 144: 2.16 -1.74 -0.36; O 137: -2.81 -0.99 0.31; O 160: -0.56 3.16 -0.20; O 101: 2.51 0.64 1.92; O 106: -0.41 1.51 2.89; Zn 48: 1.50 -2.79 1.09; O 75: -2.56 1.26 -1.75; Ga 28: -3.33 0.66 -0.20; O 100: -1.11 -3.22 -0.48; Ga 24: 2.22 1.89 -1.87; In 9: -0.99 2.58 -2.19; O 113: 3.12 0.26 -1.94; O 80: 0.68 -2.09 -2.97; In 2: 3.71 -0.35 0.22; O 151: 2.45 2.92 -0.40", "about_this_form": ["The film doesn't go back once this defect is undone, so its changes include a lasting rearrangement."], "atoms": [{"line": "O 1s of atom 160", "is": "the most changed O within 4 Å", "neighbours_(and_how_many_O_each_metal_has)": "Zn at 1.87 Å (4 O), Zn at 1.92 Å (4 O), In at 2.12 Å (5 O)", "from_the_defect_Å": 3.22, "in_the_perfect_film": "Zn at 1.91 Å (4 O), Zn at 1.98 Å (4 O), In at 2.04 Å (4 O), In at 2.32 Å (6 O)", "moved_from_there_Å": 0.55, "initial-state_shift_in_r²SCAN_eV": -0.7, "of_which_the_change_from_the_perfect_film_eV": -1.15, "shift_with_the_hole_eV": {"r²SCAN": -0.94, "LAK": -0.95, "HSE06": -0.96}}, {"line": "In 3d of atom 9", "is": "the most changed metal within 4 Å", "neighbours": "O at 2.09, 2.10, 2.12, 2.18 and 2.21 Å; nearest metal Zn at 3.20 Å", "from_the_defect_Å": 3.52, "in_the_perfect_film": "O at 2.03, 2.03, 2.04 and 2.09 Å; nearest metal Zn at 3.16 Å", "moved_from_there_Å": 1.48, "initial-state_shift_in_r²SCAN_eV": -0.43, "of_which_the_change_from_the_perfect_film_eV": -0.9, "shift_with_the_hole_eV": {"r²SCAN": -0.47, "LAK": -0.49, "HSE06": -0.45}}], "other_atoms_within_4_Å": {"columns": "the atom (and its neighbours), its distance from the defect in Å, its initial-state shift in r²SCAN, and the change in that from the perfect film, in eV", "rows": ["Zn 59 (4 O, was 5 O) 2.38 -0.11 -0.33", "Zn 46 (4 O) 2.40 0.06 -0.11", "O 118 (GaZn2, was InGaZn2) 2.45 0.08 -0.71", "O 105 (InGaZn) 2.53 -0.42 -0.78", "Ga 35 (4 O) 2.63 0.04 -0.33", "O 144 (In2Zn2) 2.80 0.31 -0.19", "O 137 (In2GaZn) 2.99 0.04 -0.25", "O 101 (InGaZn2) 3.23 -0.07 -0.20", "O 106 (In2Ga) 3.29 0.12 0.02", "Zn 48 (3 O) 3.35 0.39 -0.47", "O 75 (InGa2) 3.35 0.07 -0.70", "Ga 28 (4 O) 3.40 0.30 -0.28", "O 100 (InZn3) 3.44 -0.02 -0.17", "Ga 24 (4 O) 3.47 -0.52 -0.21", "O 113 (In2GaZn, was InGaZn) 3.69 -0.32 -0.06", "O 80 (GaZn2) 3.70 0.04 0.12", "In 2 (6 O) 3.74 -0.27 -0.02", "O 151 (GaZn2) 3.83 -0.64 -0.22"]}, "initial-state_shifts_in_r²SCAN_of_the_cell's_89_O": {"mean_change_from_the_perfect_film_of_the_12_within_4_Å_eV": -0.36, "greatest_eV": {"here": 0.66, "at_the_same_sites_in_the_perfect_film": 0.8}, "number_over_+0.8_eV": {"here": 0, "at_the_same_sites_in_the_perfect_film": 0}}, "rough_addition_to_the_shifts_beside_the_defect_if_it_were_alone,_with_no_background_or_free_carriers,_as_a_point_charge_in_the_film's_calculated_static_permittivity_eV": 0.46, "mean_seconds_for_one_hole_on_16_vCPUs,_with_the_last_two_starting_from_r²SCAN's_orbitals": {"the start in PBEsol": 228, "r²SCAN": 389, "LAK": 510, "HSE06": 2528}, "run_times": ["r²SCAN ground state, with core levels and field gradients, in VASP, 2 runs (161 to 162 atoms): 580 to 636 s each on 16 vCPUs (Intel Xeon).", "single points with a core hole in r²SCAN, then LAK, then HSE06, in VASP, 2 runs (161 atoms): 3,511 to 3,801 s each on 16 vCPUs (AMD EPYC, Intel Xeon).", "LAK ground state, with core levels and field gradients, in VASP (161 atoms): 809 s on 16 vCPUs (AMD EPYC).", "HSE06 ground state, with core levels and field gradients, in VASP (161 atoms): 3,871 s on 16 vCPUs (Intel Xeon)."]}